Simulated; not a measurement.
{"formula": "FeTa2F12", "space_group": "P-1", "property": "lattice thermal conductivity", "of": {"temperature_K": 300}, "method": {"name": "the phonons' Boltzmann equation with three-phonon, four-phonon and isotope scattering but none by spins, and wave-like tunnelling between branches, on forces from r²SCAN+U+rVV10", "program": "The DFT code, phono3py 4.13 and FourPhonon 1.3, with our own scripts for the force constants", "known_error": "Our test against measurement left out runs that failed such a check."}, "notes": ["The crystal is taken as perfectly ordered, and any mixing of its elements on one kind of site, as in a solid solution, would usually lower the conductivity, and greatly if their masses differ widely.", "The forces are those of the ferromagnetic state that was calculated, at 0 K. Heat that the spins carry is left out, and so is their scattering of phonons. That scattering would lower the lattice's part, above all where the spins are disordered. In our test at 300 K, MnF₂, MnO and MnTe, and NiO and Fe₂O₃ with a U, came out at 0.7 to 1.4 times their measured conductivities, but Cr₂O₃ at 3.4 times.", "An element's sites are numbered in the order in which the structure lists them.", "Wavevectors q are in the reciprocal axes of the conventional cell.", "The values leave out spin–orbit coupling.", "The remaining notes are on the crystal's structure and ground state.", "In our tests on five chlorides and bromides, the gap in r²SCAN with a U was up to 1.5 eV too narrow. We have tested no fluoride, whose gap may be several eV too narrow.", "r²SCAN+U+rVV10 can choose the wrong magnetic order, or give one to a crystal that really has none."], "caution": "Some of these results are doubtful; see the notes after them.", "structure": {"cell": {"a": 4.951, "b": 5.443, "c": 8.731, "alpha": 74.61, "beta": 90.15, "gamma": 63.06}, "sites": [["Fe", "1a", 0, 0, 0], ["Ta", "2i", 0.2586, 0.517, 0.7266], ["F", "2i", 0.0323, 0.2608, 0.4528], ["F", "2i", 0.0061, 0.7308, 0.8663], ["F", "2i", 0.0719, 0.2655, 0.7994], ["F", "2i", 0.4511, 0.742, 0.0688], ["F", "2i", 0.4515, 0.7441, 0.71], ["F", "2i", 0.4608, 0.7357, 0.3711]], "relaxed_in": "r²SCAN+U+rVV10 (U = 2.5 eV on Fe)", "starting_structure": "a guess, made by putting other elements into another crystal's structure, and relaxing or resizing it with learned potentials"}, "values": {"conductivity_W_per_m_K": null}, "ground_state": {"method": "r²SCAN+U+rVV10", "program": "dft", "energy_above_hull_meV_per_atom": 0, "magnetic_order": "ferromagnetic", "kind_of_order_is_decided_in_this_method": false}, "notes_on_the_results": {"notes": ["Those differ slightly, which adds to the error of any difference between the runs, and can by itself fail a check.", "The conductivity isn't settled, since much of the heat would pass by tunnelling between modes, which this method overestimates in a crystal of weakly bound layers, chains or molecules.", "The solution itself came to 1.05 W/(m K), as a mean over directions. That and the figures below may be far off, and count as no values. The force constants were fitted to the forces in 142 randomly displaced supercells, with Born charges found by perturbation theory with PBEsol+U, on the crystal as relaxed in that, with a U of 3.5 eV on Fe.", "By direction, the solution came to 1.07 W/(m K) along a, 1.19 along b and 0.90 along c, and its principal values are 0.87, 1.07 and 1.21. The lowest lies 13° from the normal to a and b. The lowest isn't settled, since much of it is tunnelling between modes, which this method overestimates across weakly bound layers or chains.", "The heat capacity is 2.54 MJ/(m³ K). In displacements as large as classical thermal motion's, the cubic forces are 19% of the harmonic ones. The strongest bonds set that figure, which says little of a loosely held atom. Over all the modes, most of which carry little heat, the phonons' widths are on average 7.2% of their frequencies, and would be 4.1% without four-phonon scattering. Four-phonon collisions make 26% of the scattering of those that carry the heat.", "Half of the heat is carried by phonons below 37 cm⁻¹, and nine tenths below 437, in a spectrum that reaches 736 and whose widest gap runs from 362 to 434. Half is carried by free paths of over 4.4 nm, in modes that hold 1.7% of the heat capacity. Half is carried by phonons that are faster than 1.5 km/s, and half by those that live longer than 3.1 ps. These medians follow whichever modes still carry the heat, so more scattering can raise them.", "By frequency, in steps of 100 cm⁻¹ from zero, the shares of the heat are 74, 8, 7, 1, 2 and 5%, with 3% above 600. By branch, counted from the lowest at each wavevector, the first 6 carry 23, 25, 19, 2, 2 and 2%, and the other 39 together 27%.", "These are the 8 modes with the largest shares of the heat on this mesh of 495 wavevectors, each with its number of equivalent wavevectors, its frequency, speed and lifetime, and their joint share: branch 3 at q = (0, 1/9, 0), ×2, 24 cm⁻¹, 2.9 km/s, 12 ps, 2.3%; branch 3 at q = (1/11, 1/9, 0), ×2, 22 cm⁻¹, 2.9 km/s, 12 ps, 2.2%; branch 2 at q = (1/11, 0, 0), ×2, 11 cm⁻¹, 1.9 km/s, 24 ps, 1.8%; branch 2 at q = (0, 1/9, 0), ×2, 14 cm⁻¹, 2.0 km/s, 20 ps, 1.7%; branch 2 at q = (1/11, 1/9, 0), ×2, 14 cm⁻¹, 2.1 km/s, 17 ps, 1.7%; branch 1 at q = (0, 1/9, 0), ×2, 13 cm⁻¹, 1.8 km/s, 22 ps, 1.5%; branch 3 at q = (1/11, 0, 0), ×2, 19 cm⁻¹, 2.7 km/s, 10 ps, 1.5%; branch 1 at q = (1/11, 0, 0), ×2, 9 cm⁻¹, 2.0 km/s, 15 ps, 1.2%. The modes nearest Γ also stand for the longer waves that the mesh misses, so their shares, and those of the lowest frequencies, depend on the mesh. The four-phonon rates are sampled at random, so the lifetime and share of a mode that is scattered mostly that way can be far off.", "It would be 30% higher without four-phonon scattering, the same with one isotope of each element, and the same by relaxation times. Tunnelling between modes gives 36% of it, or 0.38 W/(m K), which is left out of the shares of the heat above. Our own correction for the longest sound waves, which phono3py's mesh samples poorly, gives 8% of the conductivity. In grains of 100 nm, whose walls scatter every phonon, it is 0.98 W/(m K), or 93% as much. That includes 0.38 W/(m K) of tunnelling, which was calculated again with the walls' scattering added to the modes' widths. Of the heat in those grains, tunnelling aside, half is carried below 41 cm⁻¹ and nine tenths below 468, and the lowest three branches carry 63%. Tunnelling isn't calculated again for the mean values without four-phonon scattering and with one isotope of each element, but is held at 0.38 W/(m K).", "By the fitted force constants, the lowest optical mode at Γ is 61 cm⁻¹, with 57% of its kinetic energy on Ta and 43% on F (17% on F5); and the lowest mode of the waves that double the cell, at q = (0, 0, 1/2), is 26 cm⁻¹, moving the atoms mostly along b, with 55% of its kinetic energy on Ta and 35% on F. Under 40 cm⁻¹ the fit can be off by tens of cm⁻¹, and can hide a weak instability. A mode can be low because its atoms are heavy, so these shares needn't show which atom is held most loosely.", "At 300 K its phonons are strongly damped. Heat then also shifts their frequencies, which is left out, and can change the value by a third or more.", "A separate calculation of its harmonic spectrum, by frozen waves, found no imaginary mode at its own wavevectors.", "The remaining notes are on the crystal's structure and ground state.", "The magnetic order is undecided, since the lowest states are too close to rank with confidence.", "The gap depends on the order: in r²SCAN+U+rVV10 and on the same k-points, another state, with opposed spins and no net moment, has a gap that is 0.05 eV wider."]}, "run_times": {"this_property": ["Drawing of randomly displaced supercells: 2 s on 4 vCPUs (AMD EPYC).", "r²SCAN+U+rVV10 single point, 141 runs (spin-polarised): from 21 s (45 atoms, 12 k-points) to 4.3 min (75 atoms, 2×2×2 k-mesh) on 16 vCPUs, summing to 2.5 h.", "r²SCAN+U+rVV10 single point, 5 runs (60 atoms, spin-polarised): from 11 min (6 k-points) to 23 min (2×2×2 k-mesh) on 16 vCPUs (AMD EPYC), summing to 80 min.", "r²SCAN+U+rVV10 single point, with its SCF unconverged (60 atoms, 6 k-points, spin-polarised): 8.2 min on 16 vCPUs (AMD EPYC).", "PBEsol+U single point, 4 runs (15 atoms, spin-polarised): from 8 s (24 k-points, light settings) to 24 s (60 k-points) on 4 vCPUs (AMD EPYC), summing to 63 s.", "PBEsol+U search for the lowest filling of the orbitals, 2 runs (15 atoms, spin-polarised, light settings): 9 s (12 k-points) and 45 s (18 k-points) on 4 vCPUs (AMD EPYC).", "PBEsol+U relaxation, 3 runs (15 atoms, spin-polarised): from 11 s (40 k-points, 2 steps) to 40 s (60 k-points, 14 steps) on 16 vCPUs (AMD EPYC), summing to 81 s.", "PBEsol+U single point with band energies, 2 runs (15 atoms, 168 k-points, spin-polarised): 17 s (bands at 28 k-points) and 20 s (bands at 134 k-points) on 16 vCPUs (AMD EPYC).", "PBEsol+U DFPT permittivity and Born charges with their ground state (15 atoms, 40 k-points, further k-points of its own for the field's response, spin-polarised): 99 s on 16 vCPUs (AMD EPYC).", "phono3py and FourPhonon, phonon Boltzmann transport with three-phonon scattering and randomly sampled four-phonon processes, after a fit of force constants to given forces (15 atoms, 495 three-phonon q-points): 11 min on 16 vCPUs (AMD EPYC).", "Together these used 68 vCPU-hours."]}}